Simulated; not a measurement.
{"formula": "MnPt5Bi", "space_group": "P4/mmm", "property": "orbital make-up of the electronic states", "method": {"name": "r²SCAN, with Löwdin's projections of the states", "program": "our DFT code", "known_error": "In our tests on 61 crystals, our DFT code and VASP agreed within 0.05 eV on a centre and 1 point on a share nine times in ten, but another choice of orbitals often changes a share by 10 to 60% of itself, and typically moves a centre by 0.1 eV, or by 0.3 for an early metal's d and 0.7 for a metal's p."}, "notes": ["Our DFT code projects the states on free atoms' orbitals, made orthogonal by Löwdin's method, and our own script averages over energy, so counts and shares are approximate.", "A shell's centre is the mean energy of the middle 80% of its filled states, over all its element's atoms, and its marks are the means around their 10% and 90% points. Its count includes its share of the bonds, so a formally empty shell has one too.", "Energies are from the Fermi level, and states are counted down to −12 eV, or −17 for Bi 6s and Bi 6p. A shell may have gaps between its marks, so its centre is a mean and needn't be a level. Weight in a distant band can pull a mark far out, and the centre too.", "Densities of states are of both spins, and are converged to about 5%, except beside narrow peaks and in dips. Those at the Fermi level are averaged over about 0.1 eV, so beside a steep edge they take in its tail.", "The rest of the states lies in shells that aren't named, such as most elements' outer s, or in no orbital, as between the atoms. Most metals' empty p shells aren't projected on, so their neighbours' counts and shares take in part of that weight.", "These states are calculated without spin–orbit coupling, which would split Bi 6p and Pt 5d.", "The remaining notes are on the crystal's structure and ground state.", "r²SCAN can give a metal moments that are too large, or that the real one lacks, and can choose the wrong order."], "values": {"filled_shells": {"Mn 3d": {"electrons_per_atom": 5.5, "centre_eV": -2.85, "lower_mark_eV": -5.2, "upper_mark_eV": -0.9}, "Pt 5d": {"electrons_per_atom": 9.0, "centre_eV": -3.22, "lower_mark_eV": -5.6, "upper_mark_eV": -1.0}, "Bi 6s": {"electrons_per_atom": 1.8, "centre_eV": -11.49, "lower_mark_eV": -12.6, "upper_mark_eV": -4.3}, "Bi 6p": {"electrons_per_atom": 3.1, "centre_eV": -4.05, "lower_mark_eV": -6.8, "upper_mark_eV": -0.9}}, "states_at_the_fermi_level_per_eV_per_atom": 0.45, "mean_states_per_eV_per_atom_in_ranges_from_the_fermi_level": {"−1.5 to 0 eV": 1.0, "−0.3 to 0 eV": 0.61, "0 to 0.3 eV": 0.35, "0 to 1.5 eV": 0.4}, "shares_at_the_fermi_level_percent": {"Pt 5d": 72, "Bi 6p": 9, "Mn 3d": 5, "Bi 6s": 2, "the rest": 13}, "states_at_the_fermi_level_per_eV_per_atom_of_its_element": {"Mn 3d": 0.16, "Pt 5d": 0.45, "Bi 6s": 0.052, "Bi 6p": 0.29}}, "structure": {"cell": {"a": 3.93, "c": 7.952}, "sites": [["Mn", "1a", 0, 0, 0], ["Pt", "1c", 0.5, 0.5, 0], ["Pt", "4i", 0, 0.5, 0.2439], ["Bi", "1d", 0.5, 0.5, 0.5]], "relaxed_in": "r²SCAN", "starting_structure": "a calculated one from the Alexandria database"}, "ground_state": {"method": "r²SCAN", "program": "our DFT code", "energy_above_hull_meV_per_atom": 53, "magnetic_order": "ferromagnetic"}, "notes_on_the_results": {"notes": ["Within 1.5 eV of the Fermi level the density of states, per eV and atom and averaged over about 0.1 eV, is highest (1.41) at −1.00 eV. Within 1.5 eV of the Fermi level it is lowest (0.32) at +0.20 eV."]}, "run_times": {"this_property": ["Our DFT code, r²SCAN single point with density of states (7 atoms, 405 k-points, 2,601-point k-mesh for the density of states, spin-polarised): 29 s on 16 vCPUs (AMD EPYC)."]}}